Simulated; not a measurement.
{"formula": "V2CrSi", "space_group": "P4_2/mmc", "property": "plasma frequency and Fermi velocity", "method": {"name": "r²SCAN", "program": "The DFT code and BoltzTraP2 26.3.1", "known_error": "In our tests on 28 metals, its plasma frequencies missed the measured ones by 13% in the median and were mostly too high, most of all in the magnets Fe and FeSn, at 1.7 and 2.6 times the measured."}, "notes": ["BoltzTraP2 interpolated the bands from 272 irreducible k-points. The sums over the Fermi surface are at 300 K, without spin–orbit coupling. The plasma frequency is Drude's, unscreened. All electrons are taken to have one mean free path λ, which isn't calculated. Correlations that make electrons heavier are left out.", "These are the figures of the magnetic order that is given, and can change much with that order.", "The remaining notes are on the crystal's structure and ground state.", "r²SCAN can give a metal moments that are too large, or that the real one lacks, and can choose the wrong order."], "structure": {"cell": {"a": 4.61, "c": 4.636}, "sites": [["V", "4j", 0.249, 0, 0], ["Cr", "2f", 0.5, 0.5, 0.25], ["Si", "2c", 0, 0.5, 0]], "relaxed_in": "r²SCAN", "starting_structure": "a calculated one from the Open Quantum Materials Database"}, "values": {"plasma_frequency_eV": 2.29, "rms_fermi_velocity_1e5_m_per_s": 2.25, "resistivity_times_mean_free_path_1e-16_ohm_m2": 22.7, "lowest_plasma_frequency_eV": 2.15, "highest_plasma_frequency_eV": 2.54, "resistivity_times_mean_free_path_along_best_axis_1e-16_ohm_m2": 19.1, "resistivity_times_mean_free_path_along_worst_axis_1e-16_ohm_m2": 25.1}, "ground_state": {"method": "r²SCAN", "program": "dft", "energy_above_hull_meV_per_atom": 0, "magnetic_order": "antiferromagnetic"}, "notes_on_the_results": {"notes": ["The plasma frequency is 2.15 eV in the ab plane and 2.54 along c, with a root mean square of 2.29. On their own k-mesh, these sums have 0.49 states per eV and atom at the Fermi level.", "The resistivity times λ is 25.1 × 10⁻¹⁶ Ω m² in the ab plane and 19.1 along c, with a harmonic mean of 22.7."]}, "run_times": {"this_property": ["r²SCAN single point with band energies, 5 runs (16 atoms, 448 k-points, spin-polarised): from 23 s (bands at 110 k-points) to 50 s (bands at 320 k-points) on 16 vCPUs, summing to 2.9 min.", "BoltzTraP2, band interpolation and Boltzmann transport, 3 runs (16 atoms): from 7 s (26 bands, 48 irreducible k-points) to 10 s (28 bands, 272 irreducible k-points) on 4 vCPUs (AMD EPYC), summing to 25 s.", "Together these used 48 vCPU-minutes."]}}